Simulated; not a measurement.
{"formula": "MgHg2Se3", "space_group": "Imm2", "property": "point defect", "of": {"defect": "Mg vacancy"}, "method": {"name": "HSE06 supercell at one k-point, with the atoms held where r²SCAN+rVV10 left them after a search in PBEsol, and corrected for its size", "program": "VASP 6.6.1, with our DFT code for the band gap and the permittivities, and pydefect 0.10.1 for the correction"}, "notes": ["At a charge of 0 or above, the vacancy's holes can bond the anions around it in many ways. So further starting structures brought those anions together, or moved one towards the empty site. The most promising new structures, if any, were also relaxed in r²SCAN+rVV10, and count where it finds them clearly lower. A still lower one isn't ruled out.", "Only the nearest neighbours are listed, so longer bonds may be left out."], "caution": "Some of these results are doubtful; see the notes after them.", "structure": {"cell": {"a": 4.314, "b": 12.865, "c": 6.041}, "sites": [["Mg", "2a", 0, 0, 0], ["Hg", "4d", 0, 0.3343, 0.0058], ["Se", "2b", 0, 0.5, 0.2712], ["Se", "4d", 0, 0.1619, 0.2479]], "relaxed_in": "r²SCAN+rVV10", "starting_structure": "a calculated one from the Alexandria database"}, "values": {"host_band_gap_eV": 0.97, "stable_charges": [4, 2, 0, -2], "transition_levels": [{"charges": "+4/+2", "above_valence_band_eV": 0.31, "below_conduction_band_eV": 0.66}, {"charges": "+2/0", "above_valence_band_eV": 0.6, "below_conduction_band_eV": 0.37}, {"charges": "0/-2", "above_valence_band_eV": 0.66, "below_conduction_band_eV": 0.31}]}, "ground_state": {"method": "r²SCAN+rVV10", "program": "our DFT code", "energy_above_hull_meV_per_atom": 36, "magnetic_order": "none"}, "notes_on_the_results": {"notes": ["Charges from +4 to −2 were calculated, in a supercell of 48 atoms whose images lie 10.5 Å apart. There, at one mean-value k-point, away from Γ, VASP relaxed 34 defect structures with PBEsol, and then, with r²SCAN+rVV10, the best at each charge that the defect held. A relaxation stops, often at its first step in the second functional, once it is predicted to gain under 4 meV more in the first or 8 meV in the second, and that gain is counted. One that runs out of steps may have up to 50 meV left. The size correction (after Kumagai and Oba) uses a static permittivity of 14.3 to 16.9 by axis, from our DFT code's perturbation theory with r²SCAN. That functional gives this crystal a direct gap of only 0.53 eV, so the permittivity is a rough one, from a coarse k-mesh that avoids the points of high symmetry.", "VASP then ran HSE06 on eight of the defect's structures and on the perfect cell, with the atoms held. Those are the states that were stable in r²SCAN or might become so, and the hybrid hasn't tested any other charge. The valence-band top is the perfect cell's highest level, moved by r²SCAN's step from its k-point to the true top, and the gap of 1.0 eV is HSE06's by our DFT code. These values leave out spin–orbit coupling, which narrows the ground state's gap by 0.08 eV.", "As the Fermi level rises through the gap, the defect's charge goes from +4 to +2, then 0, then −2. (+4/+2) lies 0.31 eV above the valence-band top and 0.66 eV below the conduction-band bottom. It takes more than one electron at once (negative U), and there the charge +3 lies 0.38 eV higher. (+2/0) lies 0.60 eV above the valence-band top and 0.37 eV below the conduction-band bottom. It takes more than one electron at once (negative U), and there the charge +1 lies 0.35 eV higher by a hydrogen-like estimate. (0/−2) lies 0.66 eV above the valence-band top and 0.31 eV below the conduction-band bottom. It takes more than one electron at once (negative U), and there the charge −1 lies 0.36 eV higher.", "Counting from the valence-band top, the study from r²SCAN+rVV10's energies, in the same gap, has (+4/+2) at 0.14 eV; (+2/0) at 0.44 eV; (0/−2) at 0.49 eV.", "At a charge of −2, its 4 nearest Se (at first 2.56 Å away) move about 0.25 Å inwards. At a charge of 0, its 4 nearest Se (at first 2.56 Å away) move by 0.2 to 0.7 Å inwards, and two Se have formed a bond of 2.41 Å. At a charge of +2, one Se atom nearby moves 2.3 Å, into the empty site, and then has 2 Se at 2.40 Å. At a charge of +4, one Se atom nearby moves 2.0 Å towards the site, and then has 2 Se at 2.29 to 2.42 Å, while one other Se atom moves 2.0 Å towards the site, and 4 atoms have between them formed 3 Se–Se bonds of 2.29 to 2.42 Å.", "The remaining notes are on the crystal's structure and ground state.", "In r²SCAN+rVV10, a gap as narrow as this crystal's is often half the real one, or less."], "on_the_method": {"known_error": "This sort of defect wasn't checked systematically, but donors' levels deeper than 0.1 eV were 0.3 eV from measured ones on average, and anion vacancies' 0.5 eV."}}, "run_times": {"this_property": ["Our DFT code, r²SCAN single point, 2 runs (6 atoms): 7 s (72 k-points) and 12 s (240 k-points) on 4 vCPUs (Intel Xeon 6975P-C).", "Our DFT code, r²SCAN single point with band energies, 2 runs (6 atoms, 135 k-points): 13 s (bands at 4 k-points) and 34 s (bands at 136 k-points) on 4 vCPUs.", "Our DFT code, HSE06 single point (6 atoms, 135 k-points): 59 s on 16 vCPUs (AMD EPYC).", "Our DFT code, r²SCAN single point with band energies (6 atoms, 135 k-points, bands at 4 k-points): 7 s on 4 vCPUs (AMD EPYC).", "Our DFT code, r²SCAN DFPT permittivity and Born charges with their ground state (6 atoms, 48 k-points): 3.3 min on 4 vCPUs (Intel Xeon 6975P-C).", "Our DFT code, r²SCAN DFPT Γ-point phonons with their ground state (6 atoms, 48 k-points): 7.2 min on 4 vCPUs (AMD EPYC).", "pydefect, finite-size charge corrections, 43 runs: 2 to 4 s each on 4 vCPUs, summing to 1.7 min.", "Its runs, timed or not, include those on the perfect crystal, and the semilocal search for the defect's structures."]}}